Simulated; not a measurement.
{"formula": "MgTa4Pt5", "space_group": "P4/mmm", "property": "orbital make-up of the electronic states", "method": {"name": "r²SCAN, with Löwdin's projections of the states", "program": "our DFT code", "known_error": "In our tests on 61 crystals, our DFT code and VASP agreed within 0.05 eV on a centre and 1 point on a share nine times in ten, but another choice of orbitals often changes a share by 10 to 60% of itself, and typically moves a centre by 0.1 eV, or by 0.3 for an early metal's d and 0.7 for a metal's p."}, "notes": ["Our DFT code projects the states on free atoms' orbitals, made orthogonal by Löwdin's method, and our own script averages over energy, so counts and shares are approximate.", "A shell's centre is the mean energy of the middle 80% of its filled states, over all its element's atoms, and its marks are the means around their 10% and 90% points. Its count includes its share of the bonds, so a formally empty shell has one too.", "Energies are from the Fermi level, and states are counted down to −12 eV, or −17 for Ta 5d. A shell may have gaps between its marks, so its centre is a mean and needn't be a level. Weight in a distant band can pull a mark far out, and the centre too.", "Densities of states are of both spins, and are converged to about 5%, except beside narrow peaks and in dips. Those at the Fermi level are averaged over about 0.1 eV, so beside a steep edge they take in its tail.", "The rest of the states lies in shells that aren't named, such as most elements' outer s, or in no orbital, as between the atoms. Most metals' empty p shells aren't projected on, so their neighbours' counts and shares take in part of that weight.", "These states are calculated without spin–orbit coupling, which would split Pt 5d and Ta 5d."], "structure": {"cell": {"a": 2.829, "c": 19.987}, "sites": [["Mg", "1a", 0, 0, 0], ["Ta", "2g", 0, 0, 0.1943], ["Ta", "2g", 0, 0, 0.3983], ["Pt", "1d", 0.5, 0.5, 0.5], ["Pt", "2h", 0.5, 0.5, 0.0964], ["Pt", "2h", 0.5, 0.5, 0.296]], "relaxed_in": "r²SCAN", "starting_structure": "a calculated one from the Alexandria database"}, "values": {"filled_shells": {"Ta 5d": {"electrons_per_atom": 4.0, "centre_eV": -2.86, "lower_mark_eV": -6.2, "upper_mark_eV": -0.5}, "Pt 5d": {"electrons_per_atom": 8.9, "centre_eV": -4.33, "lower_mark_eV": -6.2, "upper_mark_eV": -2.2}}, "states_at_the_fermi_level_per_eV_per_atom": 0.39, "mean_states_per_eV_per_atom_in_ranges_from_the_fermi_level": {"−1.5 to 0 eV": 0.62, "−0.3 to 0 eV": 0.4, "0 to 0.3 eV": 0.47, "0 to 1.5 eV": 0.65}, "shares_at_the_fermi_level_percent": {"Ta 5d": 62, "Pt 5d": 29, "the rest": 10}, "states_at_the_fermi_level_per_eV_per_atom_of_its_element": {"Ta 5d": 0.6, "Pt 5d": 0.22}}, "ground_state": {"method": "r²SCAN", "program": "our DFT code", "energy_above_hull_meV_per_atom": 5, "magnetic_order": "none"}, "notes_on_the_results": {"notes": ["Within 1.5 eV of the Fermi level the density of states, per eV and atom and averaged over about 0.1 eV, is highest (0.85) at +1.45 eV. Within 1.5 eV of the Fermi level it is lowest (0.37) at −0.05 eV."]}, "run_times": {"this_property": ["Our DFT code, r²SCAN single point with density of states (10 atoms, 507 k-points, 2,116-point k-mesh for the density of states): 23 s on 16 vCPUs (AMD EPYC)."]}}